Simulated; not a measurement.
{"formula": "CsTmZnTe3", "space_group": "Cmcm", "property": "relaxed structure and ground state", "method": {"name": "PBE+D3", "program": "our DFT code", "in_general": "The crystal is relaxed with density functional theory in our DFT code, a plane-wave PAW code, using PBE+D3, with spin. That is PBE, a GGA functional, with the D3(BJ) correction for dispersion forces. DFT starts from a learned potential's guess (PET-MAD or PET-OMat) where that lies near the starting structure, and from the starting structure too where the guess goes far. A few collinear magnetic orders are tried wherever a moment survives, and the relaxation keeps the starting symmetry unless such an order lowers it. All this is at 0 K, for perfectly ordered crystals, without zero-point energy, spin–orbit coupling or a Hubbard U.", "caveats": ["Holding 4f in the core can leave false steps in formation energy against La and Lu, which keep it in the valence. We haven't measured them in PBE+D3. A frozen 4f shell overstates the lanthanides' contraction. In our r²SCAN tests against measured cells, insulators' volumes were typically 2% too large with Pr or Nd and 1 to 2% too small with Dy to Tm, against 0.5% too large with Y, La or Lu.", "Spin–orbit coupling, which is left out, may narrow this gap. In our tests on 257 tellurides, pooled over methods from PBE and r²SCAN to hybrids and G₀W₀, it took 0.2 eV off the gap in the median, and up to 0.6.", "Our PAW files hold the 4f electrons of Tm in the core, as those of a trivalent ion, so its 4f moments and levels are left out unless a method treats that shell by name."]}, "notes": ["Tm is calculated as trivalent, with its 4f electrons held in the core, so their moment and levels are left out. Its PAW file is pslibrary's, regenerated by Quantum ESPRESSO 7.5's atomic code with an added f projector that was set by agreement with VASP.", "Holding 4f in the core can leave false steps in formation energy against La and Lu, which keep it in the valence. We haven't measured them in PBE+D3. A frozen 4f shell overstates the lanthanides' contraction. In our r²SCAN tests against measured cells, insulators' volumes were typically 2% too large with Pr or Nd and 1 to 2% too small with Dy to Tm, against 0.5% too large with Y, La or Lu."], "structure": {"cell": {"a": 4.324, "b": 16.725, "c": 11.442}, "sites": [["Cs", "4c", 0, 0.2535, 0.25], ["Tm", "4a", 0, 0, 0], ["Zn", "4c", 0, 0.539, 0.25], ["Te", "4c", 0, 0.9396, 0.25], ["Te", "8f", 0, 0.3776, 0.5536]], "relaxed_in": "PBE+D3", "starting_structure": "a measured one from the Crystallography Open Database", "before_relaxation": {"space_group": "Cmcm", "cell": {"a": 4.347, "b": 16.712, "c": 11.516}, "sites": [["Cs", "4c", 0, 0.2551, 0.25], ["Tm", "4a", 0, 0, 0], ["Zn", "4c", 0, 0.5396, 0.25], ["Te", "4c", 0, 0.9411, 0.25], ["Te", "8f", 0, 0.3784, 0.5545]]}}, "values": {"volume_Å3_per_atom": 34.48, "density_g_per_cm3": 6.02, "formation_energy_eV_per_atom": -1.062, "band_gap_eV": 1.33, "least_direct_gap_eV": 1.33, "magnetic_order_without_4f_moments": "none"}, "measured": ["Measured at 153 K: a = 4.347 Å, b = 16.712 Å and c = 11.516 Å (Yao et al., Inorganic Chemistry, 2004; COD 4312037). The relaxed volume is 1.1% smaller. In the measured cell, the relaxed fractional coordinates put every atom within 0.03 Å of its measured place."], "notes_on_the_results": {"notes": ["Relaxed CsTmZnTe₃: space group Cmcm, 12 atoms in the primitive cell, 34.48 Å³ per atom, 6.02 g/cm³", "Neighbours: Cs has 8 Te (2 at 3.79, 4 at 3.81 and 2 at 4.05 Å). Tm has 6 Te (2 at 3.03 and 4 at 3.04 Å) [TmTe₆ octahedron]. Zn has 4 Te (2 at 2.64 and 2 at 2.73 Å) [ZnTe₄ tetrahedron, angles 105 to 116°]. Te1 has 2 Zn at 2.73 Å (105° apart), 2 Tm at 3.03 Å and 2 Cs at 3.79 Å. Te2 has 1 Zn at 2.64 Å, 2 Tm at 3.04 Å and 3 Cs (2 at 3.81 and 1 at 4.05 Å). The shortest Tm–Zn distance is 3.64 Å.", "Formation energy: −1.062 eV per atom, from bcc Cs (space group Im-3m), hcp Tm (space group P6_3/mmc), hcp Zn (space group P6_3/mmc) and trigonal Te (space group P3_121).", "Magnetism: no moments survive from a start with parallel spins. Tm's 4f moment is left out, since its 4f electrons are held in the core.", "Band gap (PBE+D3): 1.33 eV, direct, at Γ. Spin–orbit coupling, which is left out, may narrow this gap. In our tests on 257 tellurides, pooled over methods from PBE and r²SCAN to hybrids and G₀W₀, it took 0.2 eV off the gap in the median, and up to 0.6."]}, "run_times": {"this_calculation": ["Our DFT code, PBE+D3 single point, 2 runs (12 atoms): 18 s (120 k-points) and 28 s (24 k-points, spin-polarised) on 4 vCPUs (Intel Xeon).", "Our DFT code, PBE+D3 relaxation (12 atoms, 24 k-points, 12 steps): 1.7 min on 4 vCPUs (Intel Xeon).", "Our DFT code, PBE+D3 single point with band energies, 2 runs (12 atoms, 24 k-points): 10 s (bands at 8 k-points) and 25 s (bands at 49 k-points) on 4 vCPUs (Intel Xeon).", "s-dftd3, D3 dispersion energies at several volumes (12 atoms): 1 s on 4 vCPUs (AMD EPYC).", "Together these used 12 vCPU-minutes."]}}